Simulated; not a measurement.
{"formula": "YOF", "space_group": "P4/nmm", "property": "pair of antisites", "of": {"defect": "F and O on each other's sites", "charge": 0}, "method": {"name": "r²SCAN supercell, relaxed in a fixed cell", "program": "dft", "known_error": "It wasn't checked against measurement; in seven tests a larger cell changed it by up to 0.34 eV, and may change it by more where the two atoms aren't neighbours or leave their sites."}, "notes": ["Two nearby atoms of unlike elements, from among F and O, were exchanged in a supercell of 60 atoms that repeats every 10.2 Å, and all atoms were relaxed in the fixed cell.", "Only the neutral defect was calculated, though in a crystal with a gap a charged one may cost less.", "The remaining notes are on the crystal's structure and ground state.", "A real form can lie above another if it is made at high pressure or temperature. DFT can also misrank two forms, as r²SCAN puts rutile above anatase, and hcp Co above bcc.", "The gap in r²SCAN is typically 20 to 30% too narrow, by our tests."], "caution": "Some of these results are doubtful; see the notes after them.", "values": {"energy_to_exchange_two_nearby_atoms_eV": 0.29}, "structure": {"origin_choice": 2, "cell": {"a": 3.833, "c": 5.45}, "sites": [["Y", "2c", 0.25, 0.25, 0.2113], ["O", "2a", 0.75, 0.25, 0], ["F", "2b", 0.75, 0.25, 0.5]], "relaxed_in": "r²SCAN", "starting_structure": "a calculated one from the Materials Project"}, "ground_state": {"method": "r²SCAN", "program": "dft", "energy_above_hull_meV_per_atom": 17, "magnetic_order": "none"}, "notes_on_the_results": {"notes": ["The pair is F–O (2.73 Å), whose exchange takes 0.29 eV.", "The mean distance to the atoms that were nearest to each site goes from 2.62 to 2.65 Å with O on F's site (4 Y, 5 F and 1 O, which end at 2.34 to 2.86 Å) and from 2.24 to 2.34 Å with F on O's site (4 Y).", "The crystal's gap in r²SCAN is 5.59 eV, and the swap leaves no level deep in it, and no free electrons or holes.", "A learned potential (PET-OMat) gave DFT its first guess, and found no other low minimum by pushing the atoms around this pair, leaving aside any in which it goes back. The relaxation kept any symmetry that the pair has, which may be all that stops its atoms from going back.", "The remaining notes are on the crystal's structure and ground state.", "The crystal lies 17 meV per atom above another structure of this formula, a measured one (COD 2106385) in space group R-3m."]}, "run_times": {"this_property": ["The learned potential PET-OMat, relaxations of a supercell with an antisite pair (60 atoms, 1 defect position): 40 s on 16 vCPUs (AMD EPYC).", "r²SCAN relaxation in a fixed cell, 2 runs (60 atoms, 2×2×2 k-mesh, 4 steps): 12 to 18 s each on 16 vCPUs (AMD EPYC).", "r²SCAN single point, 3 runs (60 atoms): from 20 s to 24 s (both of those: 2×2×2 k-mesh, spin-polarised) on 16 vCPUs (AMD EPYC), summing to 66 s.", "r²SCAN single point, 2 runs (6 atoms): 4 s (270 k-points) and 12 s (80 k-points) on 4 vCPUs.", "Together these used 37 vCPU-minutes.", "Its runs, timed or not, include those on the perfect crystal."]}}